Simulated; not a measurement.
{"formula": "LaY2Se3", "space_group": "P-3m1", "property": "Bader charges", "method": {"name": "r²SCAN+rVV10, with Bader's analysis of the density", "program": "our DFT code", "known_error": "In our tests on over 100 crystals, our DFT code's and VASP's mean charges of an element differed by 0.01 e in the median, and by about 0.3 e at most, in perchlorates, where our DFT code's match a calculation with all the electrons."}, "notes": ["A Bader charge is not an oxidation state: in a salt it's usually smaller, and in an alloy it also counts how the atoms share the space.", "Our own script averages the atoms' charges, and gives any maximum of the density on a bond between two like atoms of a non-metal or metalloid to those atoms.", "Electrons between the atoms, as in an electride, count as an atom's unless the density has a maximum there."], "values": {"mean_charges_e": {"La": 1.42, "Y": 1.72, "Se": -1.62}, "mean_basin_volumes_Å3": {"La": 23.7, "Y": 16.0, "Se": 31.5}}, "structure": {"cell": {"a": 4.113, "c": 10.257}, "sites": [["La", "1a", 0, 0, 0], ["Y", "2d", "1/3", "2/3", 0.3375], ["Se", "1b", 0, 0, 0.5], ["Se", "2d", "1/3", "2/3", 0.8161]], "relaxed_in": "r²SCAN+rVV10", "starting_structure": "a calculated one from the Open Quantum Materials Database"}, "ground_state": {"method": "r²SCAN+rVV10", "program": "our DFT code", "energy_above_hull_meV_per_atom": 0, "magnetic_order": "none"}, "run_times": {"this_property": ["Our DFT code, r²SCAN+rVV10 single point with Bader charges (6 atoms, 576 k-points): 20 s on 4 vCPUs (AMD EPYC)."]}}